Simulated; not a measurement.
{"formula": "Ti3Ni3N", "space_group": "Fd-3m", "property": "relaxed structure and formation energy", "method": {"name": "r²SCAN", "program": "dft", "known_error": "On alloys and other crystals with few anions or none in our tests, it missed measured formation enthalpies by 0.05 eV per atom and volumes by 1.5% on average. Its competing phases and elements may have used any of our builds. Put on one zero, their energies agreed within 0.13 meV per atom in nine of ten, but about one magnetic run in fifty ended in another state."}, "notes": ["A learned potential took the relaxation's first steps, and DFT finished it. No distortion of lower symmetry was looked for, except any that an order of spins or orbitals brings, so the crystal may be unstable against one.", "The hull is built from a list of measured and predicted phases of these elements, in the same method. Most of those were relaxed by a learned potential and then loosely by DFT, which in a few left the potential's cell as it was.", "In our tests the cohesive energies of 22 transition metals missed by 0.4 eV per atom on average, and a compound carries its elements' errors in proportion.", "The states at the Fermi level are averaged over about 0.1 eV.", "A label such as Ni1 counts that element's sites, in the structure's order.", "The formation energy is relative to ω-Ti (lower in r²SCAN than its usual form), ferromagnetic fcc Ni and N₂ molecules.", "Our list of phases has no other structure of this formula, so none was compared."], "values": {"formation_energy_eV_per_atom": -0.866, "energy_above_hull_meV_per_atom": 33, "cohesive_energy_eV_per_atom": 5.55, "band_gap_eV": 0.0, "states_at_fermi_level_per_eV_per_atom": 0.59, "unenhanced_sommerfeld_coefficient_mJ_per_K2_per_mol_of_atoms": 1.38, "density_g_per_cm3": 6.74, "volume_Å3_per_atom": 11.75, "magnetic_order": "none", "dimensions_of_bonding": 3, "is_polar": false, "nearest_neighbours_Å": {"Ti–N": 2.07, "Ni–Ni": 2.37}, "neighbours": {"Ti": "2 N at 2.07 Å (138° apart), 6 Ni (2 at 2.60, 2 at 2.77 and 2 at 2.78 Å) and 8 Ti (4 at 2.88 and 4 at 2.99 Å)", "Ni1": "6 Ni at 2.37 Å and 6 Ti at 2.78 Å [icosahedron]", "Ni2": "6 Ni (3 at 2.37 and 3 at 2.58 Å) and 6 Ti (3 at 2.60 and 3 at 2.77 Å) [icosahedron]", "N": "6 Ti at 2.07 Å [NTi₆ octahedron]"}, "lowest_mixture_of_other_formulas": [{"formula": "TiNi3", "space_group": "P6_3/mmc", "share_of_atoms": 0.429, "formation_energy_eV_per_atom": -0.465, "structure_is_from": "the Materials Project"}, {"formula": "Ti4Ni2N", "space_group": "Fd-3m", "share_of_atoms": 0.375, "formation_energy_eV_per_atom": -0.895, "structure_is_by_analogy": true}, {"formula": "Ti6N5", "space_group": "C2/m", "share_of_atoms": 0.196, "formation_energy_eV_per_atom": -1.854, "structure_is_from": "Alexandria"}], "energy_above_that_mixture_meV_per_atom": 33}, "structure": {"origin_choice": 2, "cell": {"a": 10.957}, "sites": [["Ti", "48f", 0.4321, 0.125, 0.125], ["Ni", "16c", 0, 0, 0], ["Ni", "32e", 0.2082, 0.2082, 0.2082], ["N", "16d", 0.5, 0.5, 0.5]], "relaxed_in": "r²SCAN", "before_relaxation": {"source": "a calculated one from the Alexandria database", "space_group": "Fd-3m", "origin_choice": 2, "cell": {"a": 11.028}, "sites": [["Ti", "48f", 0.432, 0.125, 0.125], ["Ni", "16c", 0, 0, 0], ["Ni", "32e", 0.2089, 0.2089, 0.2089], ["N", "16d", 0.5, 0.5, 0.5]]}}, "notes_on_the_results": {"notes": ["No lower state came from starting with parallel or opposed spins."]}, "run_times": {"relaxation_and_ground_state": ["The learned potential PET-OMat, first guess at the structure, which DFT may not use (28 atoms): 8 s on 4 vCPUs (AMD EPYC).", "r²SCAN single point, 3 runs (28 atoms): from 14 s (5×5×5 k-mesh, light settings) to 27 s (3×3×3 k-mesh, spin-polarised) on 4 vCPUs (Intel Xeon), summing to 58 s.", "r²SCAN single point, 10 runs: from 7 s (28 atoms, 5×5×5 k-mesh, spin-polarised, light settings) to 2.3 min (56 atoms, 64 k-points, spin-polarised, light settings) on 16 vCPUs (Intel Xeon), summing to 5.7 min.", "r²SCAN relaxation (28 atoms, 5×5×5 k-mesh, 6 steps): 9 s on 16 vCPUs (Intel Xeon).", "r²SCAN single point with band energies (28 atoms, 5×5×5 k-mesh, bands at 47 k-points): 22 s on 16 vCPUs (Intel Xeon).", "Together these used 1.7 vCPU-hours."]}}